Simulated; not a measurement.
{"formula": "RuP3O9", "space_group": "P-1", "property": "vacancy", "of": {"defect": "P vacancy", "site": ["P", "2i", 0.2417, 0.3059, 0.2316], "charge": 0}, "method": {"name": "r²SCAN supercell, relaxed in a fixed cell", "program": "our DFT code", "known_error": "In 25 pure metals the vacancy's energy was 0.3 eV from the measured one on average and up to 1.1 eV off, and five vacancies other than O's in compounds with a gap were 0.2 to 1.1 eV too low; no alloy or metallic compound was checked, and of magnetic compounds only two oxides, whose O vacancies were 0.3 and 0.9 eV too high."}, "notes": ["It is in a ferrimagnetic supercell of 104 atoms that repeats every 11.7 Å.", "In the compound the chemical potential of P is at most its element's, and wherever it is lower, the vacancy costs less by as much.", "Only the neutral defect was calculated, though in a crystal with a gap a charged one may cost less.", "An element's sites are numbered in the order in which the structure lists them.", "The remaining notes are on the crystal's structure and ground state.", "r²SCAN can choose the wrong magnetic order, or give one to a crystal that really has none."], "caution": "Some of these results are doubtful; see the notes after them.", "structure": {"cell": {"a": 5.049, "b": 7.046, "c": 10.404, "alpha": 98.75, "beta": 92.12, "gamma": 91.81}, "sites": [["Ru", "1a", 0, 0, 0], ["Ru", "1g", 0, 0.5, 0.5], ["P", "2i", 0.2417, 0.3059, 0.2316], ["P", "2i", 0.473, 0.0498, 0.8214], ["P", "2i", 0.4982, 0.3372, 0.642], ["O", "2i", 0.0915, 0.2943, 0.3519], ["O", "2i", 0.0887, 0.2635, 0.1038], ["O", "2i", 0.1837, 0.077, 0.8447], ["O", "2i", 0.2048, 0.363, 0.6274], ["O", "2i", 0.3343, 0.8767, 0.0693], ["O", "2i", 0.339, 0.6623, 0.4744], ["O", "2i", 0.383, 0.5112, 0.2371], ["O", "2i", 0.4608, 0.859, 0.3052], ["O", "2i", 0.4888, 0.1709, 0.2319]], "relaxed_in": "r²SCAN", "starting_structure": "a calculated one from the Materials Project"}, "values": {"formation_energy_with_its_atom_put_in_its_element_eV": 7.61, "the_same_with_no_atom_moved_eV": 12.33, "element_as": "black P (space group Cmce; measured enthalpies usually start from red P or else from white P, which lies higher)", "change_of_net_moment_muB": null}, "ground_state": {"method": "r²SCAN", "program": "our DFT code", "energy_above_hull_meV_per_atom": 0, "magnetic_order": "ferrimagnetic"}, "notes_on_the_results": {"notes": ["Those differ slightly, which adds to the error of any difference between the runs, and can by itself fail a check.", "Of the sites that DFT relaxed, the cheapest is P1.", "Relaxing moves the nearest atoms: 4 O by 0.02 to 0.25 Å outwards.", "It has a net moment of 2.13 μB. This cell's electrons don't divide between the spins in whole numbers, as a lone defect's would, so its moment is unsure. The crystal's gap in r²SCAN is 0.85 eV, and the vacancy leaves 1.0 empty states in it, about 0.6 eV above the valence band, and 3.0 empty states about 0.1 eV above the valence band. Further empty levels lie down to about 0.2 eV under the conduction band.", "A learned potential (PET-OMat) gave DFT its first guesses, and found no other low minimum by pushing the atoms around this vacancy. 30 further starting structures for DFT had a new bond or two between the vacancy's anions, or one anion moved into the empty site. Those gave no clearly lower form. Also relaxed: P2 from its first guess, 0.01 eV higher (its largest move is O's 0.38 Å); P1 from a starting structure with bonded anions, 0.04 eV higher (its largest move is O's 0.44 Å); P3 from the undistorted crystal, 0.04 eV higher (its largest move is O's 0.37 Å); P3 from its first guess, 0.05 eV higher; P1 from the undistorted crystal, 0.12 eV higher; P2 from a starting structure with an anion in the empty site, 1.43 eV higher; P1 from a starting structure with bonded anions, 1.61 eV higher; P3 from a starting structure with an anion in the empty site, 1.64 eV higher; P1 from a starting structure with an anion in the empty site, 2.40 eV higher; P1 from a starting structure with an anion in the empty site, 2.44 eV higher; P3 from a starting structure with an anion in the empty site, 3.42 eV higher.", "The remaining notes are on the crystal's structure and ground state.", "Only estimates put some other structures of this formula higher, so one may still be lower. They rest on stored DFT results in VASP's r²SCAN and VASP's r²SCAN+rVV10, shifted by a fit to the scale of our DFT code's r²SCAN. Only the shift depends on structures that a learned potential relaxed.", "Its opposed Ru moments are equal, as in an antiferromagnet, and it counts as ferrimagnetic only because no symmetry relates their sites.", "Without a U, the gap in r²SCAN of a compound with moments on an open d shell can be several times too narrow.", "The ground state leaves out spin–orbit coupling, which is strong on Ru, and can change or remove the moments, and with them the order and any gap."]}, "run_times": {"this_property": ["The learned potential PET-OMat, relaxations of a supercell with a vacancy (103 atoms, 3 defect positions): 6.3 min on 16 vCPUs (AMD EPYC).", "Our DFT code, r²SCAN relaxation in a fixed cell, 2 runs (103 atoms, 8 k-points, spin-polarised): 48 min (11 steps) and 1.9 h (30 steps) on 16 vCPUs (AMD EPYC).", "Our DFT code, r²SCAN single point, 63 runs (spin-polarised): from 11 s (26 atoms, 32 k-points) to 6.6 min (103 atoms, 36 k-points) on 16 vCPUs, summing to 2.1 h.", "Our DFT code, r²SCAN relaxation in a fixed cell, 40 runs (8 k-points, spin-polarised): from 82 s (103 atoms, 2 steps) to 11 min (103 atoms, 26 steps) on 16 vCPUs (AMD EPYC), summing to 3.3 h.", "Together these used 131 vCPU-hours.", "Its runs, timed or not, include those on the perfect crystal, but not any shared ones behind its element's energy."]}}